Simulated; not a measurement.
{"formula": "Sc2ZrO", "space_group": "P6_3/mmc", "property": "magnetic ground state among collinear orders", "method": {"name": "r²SCAN", "program": "dft", "known_error": "On metals with no moment on V to Ni or in an f shell in our tests, it told rightly whether a magnet has a net moment or is an antiferromagnet in 4 of 7, gave moments to 7 of 18 that have no magnetic order, and made weak magnets' moments several times too large. Its competing phases and elements may have used one too. Put on one zero, their energies agreed within 0.13 meV per atom in nine of ten, but about one magnetic run in fifty ended in another state."}, "notes": ["The moments are spins alone, and a site's is that within a sphere whose radius is about 0.4 of its atom's shortest bond."], "caution": "Some of these results are doubtful; see the notes after them.", "values": {"magnetic_order": "antiferromagnetic", "kind_of_order_is_decided_in_this_method": true, "net_moment_μB_per_formula_unit": 0.0, "site_moments_μB": {"Sc": [0.13, -0.13]}, "list_of_orders": [{"order": "the ground state's order", "energy_meV_per_magnetic_atom": -4.9}, {"order": "no moments", "energy_meV_per_magnetic_atom": 0}]}, "structure": {"cell": {"a": 3.184, "c": 15.862}, "sites": [["Sc", "4f", "1/3", "2/3", 0.582], ["Zr", "2c", "1/3", "2/3", 0.25], ["O", "2a", 0, 0, 0]], "relaxed_in": "r²SCAN", "starting_structure": "a calculated one from the Alexandria database"}, "ground_state": {"method": "r²SCAN", "program": "dft", "energy_above_hull_meV_per_atom": 33}, "notes_on_the_results": {"notes": ["By their coarse meshes of k-points, the list's energies can be several meV off.", "Spins are opposed in 1/3 of the Sc–Sc pairs at 3.18 Å and in all at 4.50 Å. The spins form (001) layers 2.6 to 5.3 Å apart, two up and two down. The pairs that O bridges at over 140° are Sc–O–Sc at 4.50 Å (180°), all opposed. Only some starts reach its moments, and DFT often gives such a metal moments that the real one lacks, so this one's may not be real.", "This is the lowest state found from seven collinear starts. The list's distances and energies, per Sc, are from rougher runs with fewer k-points, on the structure relaxed from parallel spins. With the two compared states relaxed and with the full k-points, this state lies 6.8 meV per Sc below the state without moments."]}}